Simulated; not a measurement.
{"formula": "MgNiRh2B", "space_group": "P4/mmm", "property": "relaxed structure and formation energy", "method": {"name": "r²SCAN", "program": "dft", "known_error": "On magnetic metals in our tests, it missed measured formation enthalpies by 0.08 eV per atom and volumes by 2% on average. Its competing phases and elements may have used any of our builds. Put on one zero, their energies agreed within 0.13 meV per atom in nine of ten, but about one magnetic run in fifty ended in another state."}, "notes": ["A learned potential took the relaxation's first steps, and DFT finished it. No distortion of lower symmetry was looked for, except any that an order of spins or orbitals brings, so the crystal may be unstable against one.", "The hull is built from a list of measured and predicted phases of these elements, in the same method. Most of those were relaxed by a learned potential and then loosely by DFT, which in a few left the potential's cell as it was.", "In our tests the cohesive energies of 22 transition metals missed by 0.4 eV per atom on average, and a compound carries its elements' errors in proportion.", "The states at the Fermi level are averaged over about 0.1 eV.", "Our list of phases has no other structure of this formula, so none was compared.", "r²SCAN can give a metal moments that are too large, or that the real one lacks, and can choose the wrong order."], "structure": {"cell": {"a": 4.073, "c": 3.836}, "sites": [["Mg", "1a", 0, 0, 0], ["Ni", "1c", 0.5, 0.5, 0], ["Rh", "2e", 0, 0.5, 0.5], ["B", "1d", 0.5, 0.5, 0.5]], "relaxed_in": "r²SCAN", "before_relaxation": {"source": "a calculated one from the Alexandria database", "space_group": "P4/mmm", "cell": {"a": 4.111, "c": 3.878}, "sites": [["Mg", "1a", 0, 0, 0], ["Ni", "1c", 0.5, 0.5, 0], ["Rh", "2e", 0, 0.5, 0.5], ["B", "1d", 0.5, 0.5, 0.5]]}}, "values": {"formation_energy_eV_per_atom": -0.398, "energy_above_hull_meV_per_atom": 77, "cohesive_energy_eV_per_atom": 5.09, "band_gap_eV": 0.0, "states_at_fermi_level_per_eV_per_atom": 0.41, "unenhanced_sommerfeld_coefficient_mJ_per_K2_per_mol_of_atoms": 0.98, "density_g_per_cm3": 7.82, "volume_Å3_per_atom": 12.73, "magnetic_order": "ferromagnetic", "kind_of_order_is_decided_in_this_method": true, "net_moment_μB_per_formula_unit": 0.87, "dimensions_of_bonding": 3, "is_polar": false, "nearest_neighbours_Å": {"Ni–B": 1.92, "Rh–B": 2.04, "Mg–Rh": 2.8}, "neighbours": {"Mg": "8 Rh at 2.80 Å and 4 Ni at 2.88 Å [cuboctahedron]", "Ni": "2 B at 1.92 Å (180° apart), 8 Rh at 2.80 Å and 4 Mg at 2.88 Å", "Rh": "2 B at 2.04 Å (180° apart), 4 Mg at 2.80 Å, 4 Ni at 2.80 Å and 4 Rh at 2.88 Å", "B": "2 Ni at 1.92 Å and 4 Rh at 2.04 Å [BNi₂Rh₄ octahedron]"}, "shortest_distances_of_other_pairs_Å": {"Mg–Mg": 3.84, "Ni–Ni": 3.84}, "lowest_mixture_of_other_formulas": [{"formula": "Mg3Rh5B2", "space_group": "P4/mbm", "share_of_atoms": 0.4, "formation_energy_eV_per_atom": -0.598, "structure_is_from": "the Materials Project"}, {"formula": "Mg2NiRh5B2", "space_group": "P4/mbm", "share_of_atoms": 0.4, "formation_energy_eV_per_atom": -0.495, "structure_is_from": "Alexandria"}, {"formula": "Ni3B", "space_group": "Pnma", "share_of_atoms": 0.16, "formation_energy_eV_per_atom": -0.241, "structure_is_from": "the Materials Project"}, {"formula": "Ni", "share_of_atoms": 0.04}], "energy_above_that_mixture_meV_per_atom": 77}, "notes_on_the_results": {"notes": ["The formation energy is relative to hcp Mg, ferromagnetic fcc Ni, fcc Rh and α-rhombohedral B."]}, "run_times": {"relaxation_and_ground_state": ["The learned potential PET-OMat, first guess at the structure, which DFT may not use (5 atoms): 8 s on 4 vCPUs (AMD EPYC).", "r²SCAN single point, 15 runs: from 6 s (5 atoms, 686 k-points, light settings) to 24 s (10 atoms, 360 k-points, spin-polarised, light settings) on 4 vCPUs (AMD EPYC), summing to 3.4 min.", "r²SCAN single point, 3 runs (10 atoms, spin-polarised): from 9 s (7×7×7 k-mesh, light settings) to 13 s (384 k-points, light settings) on 16 vCPUs (AMD EPYC), summing to 33 s.", "r²SCAN relaxation (5 atoms, 588 k-points, spin-polarised, 5 steps): 14 s on 4 vCPUs (AMD EPYC).", "r²SCAN single point with band energies (5 atoms, 1,458 k-points, bands at 307 k-points, spin-polarised): 25 s on 16 vCPUs (AMD EPYC).", "Together these used 31 vCPU-minutes."]}}